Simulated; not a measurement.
{"formula": "La2Ag2Al3", "space_group": "Cmcm", "property": "electric field gradients and quadrupole couplings", "method": {"name": "r²SCAN", "program": "dft", "known_error": "In our tests on 74 crystals, none a known magnet or with a U, 83 quadrupole couplings lay typically 10% from the measured ones, but small ones can be far off, and in four salts with nearly degenerate d orbitals Fe's Mössbauer splittings were mostly 1.6 to 3 times too large."}, "notes": ["The gradients are for atoms at rest. Vzz is the tensor's principal value of largest size. A coupling is the size of eQVzz/h, for the isotope's tabulated quadrupole moment Q (Stone, IAEA, INDC(NDS)-0833, 2021). A site's number counts its element's sites in the structure's order.", "The gradients are those of the magnetic state, whose order, uneven filling of the orbitals or slight distortion can give a site a gradient or an asymmetry that the structure's symmetry forbids. Where it makes a site's atoms differ, the largest is given. An NQR line leaves out the hyperfine field of that order, which would split it."], "caution": "Some of these results are doubtful; see the notes after them.", "structure": {"cell": {"a": 4.555, "b": 19.44, "c": 7.475}, "sites": [["La", "4c", 0, 0.0568, 0.25], ["La", "4c", 0, 0.8418, 0.25], ["Ag", "8f", 0, 0.311, 0.5566], ["Al", "4c", 0, 0.2247, 0.25], ["Al", "8f", 0, 0.4414, 0.0767]], "relaxed_in": "r²SCAN", "starting_structure": "a calculated one from the Alexandria database"}, "values": {"sites": {"La1": {"Vzz_1e21_V_per_m2": -3.88, "asymmetry": 0.45, "isotope": "139La", "quadrupole_coupling_size_MHz": 19.3, "highest_NQR_line_MHz": 4.05}, "La2": {"Vzz_1e21_V_per_m2": 6.81, "asymmetry": 0.77, "isotope": "139La", "quadrupole_coupling_size_MHz": 33.9, "highest_NQR_line_MHz": 6.81}, "Ag": {"Vzz_1e21_V_per_m2": -5.11, "asymmetry": 0.16}, "Al1": {"Vzz_1e21_V_per_m2": -1.4, "asymmetry": 0.77, "Vzz_axis": "along a", "isotope": "27Al", "quadrupole_coupling_size_MHz": 4.97, "highest_NQR_line_MHz": 1.37}, "Al2": {"Vzz_1e21_V_per_m2": -1.02, "asymmetry": 0.57, "Vzz_axis": "at 18° to its shortest bond (to Al)", "isotope": "27Al", "quadrupole_coupling_size_MHz": 3.6, "highest_NQR_line_MHz": 1.02}}}, "ground_state": {"method": "r²SCAN", "program": "dft", "energy_above_hull_meV_per_atom": 81, "magnetic_order": "ferromagnetic", "kind_of_order_is_decided_in_this_method": false}, "notes_on_the_results": {"notes": ["By Löwdin's projections, Al1's p orbital along the axis of Vzz holds 0.92 electrons, and the two across it 0.81 each on average; Al2's p orbital along the axis of Vzz holds 0.78 electrons, and the two across it 0.82 each on average. These counts move charge from anions to cations, so they compare only between sites with like neighbours, and to about 0.03 electron. In our tests an imbalance of under 0.2 electron followed the gradient poorly.", "At La1, La2 and Ag, a coarser mesh of k-points may change the gradient by up to a quarter, or by 0.04 × 10²¹ V/m² where it is small.", "The remaining notes are on the crystal's structure and ground state.", "The magnetic order is undecided, since the lowest states are too close to rank with confidence. DFT often gives a metal weak moments that the real one lacks, so this one's may not be real."]}, "run_times": {"this_property": ["r²SCAN single point with electric field gradients, 2 runs (14 atoms, spin-polarised): 32 s (360 k-points) and 2.1 min (756 k-points) on 16 vCPUs.", "r²SCAN single point (14 atoms, 360 k-points, spin-polarised): 2.9 min on 16 vCPUs (Intel Xeon).", "Together these used 88 vCPU-minutes."]}}